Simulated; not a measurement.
{"what": "The passage of one Ni atom through monolayer 1H-MoTe₂ with O in place of one Te of the upper face.", "series": ["Metals through monolayer 1H-MoTe₂ with O in place of one Te of the upper face (the metal changes)", "Ni through openings in monolayer 1H-MoTe₂ (the opening changes)", "Ni through sheets with O in place of one chalcogen of the upper face (the sheet changes)"], "method": "Plane-wave PAW DFT in our DFT code, with a smooth cutoff about 540 eV, Gaussian smearing of 0.01 eV, a dipole correction and a search for lower electronic states at each minimum and top. Structures, and every value that names no other method, are from r²SCAN+rVV10 on Γ alone, at its own lattice constant. The values of HSE06+rVV10, rev-vdW-DF2, RPBE are single points at those structures, and not their own minima or saddles. HSE06's rVV10 has our DFT code's own fitted damping. RPBE has no dispersion. Each value under energies includes the change that r²SCAN+rVV10 gave on a Γ-centred 3×3 k-mesh. The periodic cell is neutral, with one guest, and the sheet free-standing, with no substrate, metal film or field. Energies are static, with no zero-point or thermal terms, and with collinear spin and no spin–orbit coupling.", "search": "The learned potential PET-MAD-S 1.6 proposed the structures: it dropped the atom on up to ten spots of each face (or of one, where they're alike) and put it at 16 random places in the sheet, all within 2.6 Å of the defect's middle, and relaxed 11 ways through, of which 3 had their minima relaxed in DFT. The minima and tops given here were then relaxed in r²SCAN+rVV10, with every atom free and the cell fixed, the tops by a climbing elastic band. The atom was also dropped into the widest channel in r²SCAN+rVV10 itself. The path is the lowest over all those hops, which may be joined through copies by symmetry. Hops that looked far lower than the highest weren't climbed. No path was tried on which the atom stays behind in place of one of the sheet's, so a lower route may exist.", "lab_check": "The barriers are unchecked, as we found no measured one for a metal's passage through a known opening. Against related measurements, mostly on supported sheets or bulk crystals, r²SCAN+rVV10 missed two of our marks. Taking a top under the free atom's energy plus 0.3 eV as passable, it gave 4 of 5 reported outcomes (3 of them inferred with DFT's help), but not the only one that was blocked, Au at bilayer silica. For K on graphene it gave a binding 46% (0.46 eV) stronger, and a height just over 7% lower, than those on graphite, against marks of 25% and 7%. It met our marks on 6 bond lengths in graphene's holes (1.2% off on average; 4 are EXAFS fits of N-doped carbon powders) and on adatoms' sites and magnetism (5 of 6 right, but not Co's site).", "known_errors": "The search can miss a lower path or minimum. A second one, with other random starts and twice the effort, moved 5 of 58 random cases' barriers by over 0.1 eV: one down by 0.4 eV (53%), and four up by 8 to 14%. Another learned potential led DFT to a barrier over 0.1 eV lower in 2 of 27 (by 4 to 5%), and to such a deeper minimum in 1 of 28 (by 7% of its binding). Cells about twice as large moved 10 barriers by 0.05 eV on average (1.5% of their mean, but 45% of the smallest), and their binding energies by up to 7%, though the cases that depend most on the k-mesh weren't among them. In 4 cases VASP, on the same structures, differed by up to 0.02 eV in the barrier (at most 8%) and up to 0.13 eV in the binding energy (29% of that one).", "definitions": "A minimum counts if the guest has pulled none of the sheet's atoms from its place and lies within 3.4 Å of the defect's axis, or else only where no other was found. A landing is the lowest such one that an atom dropped from that side relaxed into, which can lie within the sheet, or at which the proposed paths stopped at over 2.3 Å from the middle on that side, if the way from there has the same top. A barrier is the path's top over that landing, so it leaves out the energy to get away again afterwards. The binding energy is the free atom's and the empty sheet's, less that of the deepest minimum that counts, which needn't lie on the path. A height is over the sheet's middle plane, as that lies about the atom. The solid metal is fcc Ni.", "empty_sheet": {"cell": "Mo21O1Te41", "unstrained_lattice_constant_A": 3.54, "faces_are_alike": false, "widest_straight_channel_radius_to_the_nuclei_A": 1.92, "cell_moment_muB": {"r²SCAN+rVV10": 0.0, "HSE06+rVV10": 0.0, "rev-vdW-DF2": 0.0, "RPBE": 0.0}, "highest_filled_and_lowest_empty_level_from_the_upper_vacuum_eV": {"r²SCAN+rVV10": [-5.13, -4.0], "HSE06+rVV10": [-5.37, -3.89]}, "about": "This is the lowest form that was found from starts near the plain cut. One whose atoms have hopped to other sites could be lower.", "largest_move_as_the_opening_relaxed_A": 0.35}, "free_atom_moment_muB": {"r²SCAN+rVV10": 2.0, "HSE06+rVV10": 2.0, "rev-vdW-DF2": 2.0, "RPBE": 2.0}, "energies": {"barrier_from_above_eV": {"r²SCAN+rVV10": 0.6, "HSE06+rVV10": 0.59, "rev-vdW-DF2": 0.53, "RPBE": 0.51}, "barrier_from_below_eV": {"r²SCAN+rVV10": 0.83, "HSE06+rVV10": 0.73, "rev-vdW-DF2": 0.78, "RPBE": 0.78}, "binding_energy_eV": {"r²SCAN+rVV10": 3.41, "HSE06+rVV10": 2.48, "rev-vdW-DF2": 3.51, "RPBE": 2.58}, "top_over_the_free_atom_eV": {"r²SCAN+rVV10": -2.58, "HSE06+rVV10": -1.75, "rev-vdW-DF2": -2.73, "RPBE": -1.8}, "deepest_minimum_over_the_solid_metal_eV": {"r²SCAN+rVV10": 1.44}, "top_over_the_solid_metal_eV": {"r²SCAN+rVV10": 2.26}}, "agreement": {"barrier_from_above": "The 4 functionals span 0.09 eV (15% of r²SCAN+rVV10's value), and agree on the sign.", "binding_energy": "The 4 functionals span 1.03 eV (30% of r²SCAN+rVV10's value), and agree on the sign.", "top_over_the_free_atom": "The 4 functionals span 0.98 eV (38% of r²SCAN+rVV10's value), and agree on the sign."}, "rates": {"about": "log₁₀ of the passages a second of an atom at the upper landing, by Arrhenius's law with an assumed, and not calculated, attempt frequency of 10¹³ per second. It leaves out getting away on the far side, and the atom's leaving by easier ways.", "at_100_C": {"r²SCAN+rVV10": 4.9, "HSE06+rVV10": 5.0, "rev-vdW-DF2": 5.8, "RPBE": 6.1, "spread_in_decades": 1.2}, "at_400_C": {"r²SCAN+rVV10": 8.5, "HSE06+rVV10": 8.6, "rev-vdW-DF2": 9.0, "RPBE": 9.2, "spread_in_decades": 0.7}}, "landing_from_above": {"height_A": 0.77, "nearest_neighbours_A": {"O": [2.0], "Mo": [2.31, 2.31, 2.4], "Te": [2.45, 2.45]}, "guest_hirshfeld_moment_muB": 0.0, "guest_bader_charge_e": -0.03, "largest_move_of_a_sheet_atom_A": 0.28, "cell_moment_muB": {"r²SCAN+rVV10": 0.0, "HSE06+rVV10": 0.0, "rev-vdW-DF2": 0.0, "RPBE": 0.0}, "highest_filled_and_lowest_empty_level_from_the_upper_vacuum_eV": {"r²SCAN+rVV10": [-5.07, -4.05], "HSE06+rVV10": [-5.31, -3.93]}}, "landing_from_below": {"height_A": -0.81, "nearest_neighbours_A": {"Mo": [2.33, 2.33, 2.36], "Te": [2.42, 2.42, 2.51]}, "guest_hirshfeld_moment_muB": 0.0, "guest_bader_charge_e": -0.26, "largest_move_of_a_sheet_atom_A": 0.26, "cell_moment_muB": {"r²SCAN+rVV10": 0.0, "HSE06+rVV10": 0.0, "rev-vdW-DF2": 0.0, "RPBE": 0.0}, "highest_filled_and_lowest_empty_level_from_the_upper_vacuum_eV": {"r²SCAN+rVV10": [-5.13, -4.1], "HSE06+rVV10": [-5.36, -3.98]}}, "top_of_the_path": {"height_A": 0.04, "nearest_neighbours_A": {"Mo": [2.31, 2.32, 2.32], "Te": [2.62, 2.62, 2.64, 2.64]}, "guest_hirshfeld_moment_muB": 0.0, "guest_bader_charge_e": -0.09, "largest_move_of_a_sheet_atom_A": 0.35, "cell_moment_muB": {"r²SCAN+rVV10": 0.0, "HSE06+rVV10": 0.0, "rev-vdW-DF2": 0.0, "RPBE": 0.0}, "highest_filled_and_lowest_empty_level_from_the_upper_vacuum_eV": {"r²SCAN+rVV10": [-4.8, -4.2], "HSE06+rVV10": [-5.12, -4.06]}, "energy_of_bending_the_sheet_alone_eV": 1.61}, "path": {"about": "From above to below, in r²SCAN+rVV10, without the finer mesh. Energies count from the landing from above, and the images' include the smearing's entropy.", "steps": [{"minimum_eV": 0.0, "height_A": 0.77, "nearest_neighbours_A": {"O": [2.0], "Mo": [2.31, 2.31, 2.4], "Te": [2.45, 2.45]}}, {"hop": "climbed", "top_eV": 0.64, "images_height_A": [0.77, 0.52, 0.04, -0.56, -0.81], "images_eV": [0.0, 0.14, 0.64, -0.02, -0.21], "images_cell_moment_muB": [0, 0, 0, 0, 0]}, {"minimum_eV": -0.21, "height_A": -0.81, "nearest_neighbours_A": {"Mo": [2.33, 2.33, 2.36], "Te": [2.42, 2.42, 2.51]}}], "crosses_this_far_from_the_axis_A": 2.1, "higher_paths_tops_eV": [2.33]}, "structures": {"about": "Cartesian positions in Å, from r²SCAN+rVV10, of the guest and of 24 of the sheet's atoms about its way.", "cell": [[15.928, 3.065, 0.0], [-10.619, 12.261, 0.0], [0.0, 0.0, 18.0]], "empty": ["Mo -1.58 0.92 -0.10", "O 0.00 0.00 0.85", "Te 0.00 0.00 -2.14", "Mo -3.54 4.06 0.02", "Te -1.72 2.95 1.76", "Te -1.78 3.04 -1.80", "Mo 3.52 -2.03 -0.02", "Mo 1.58 0.91 -0.10", "Te 3.41 0.01 1.76", "Te 3.52 0.02 -1.80", "Mo 0.00 4.06 -0.02", "Te 1.72 2.94 1.76", "Te 1.78 3.03 -1.80", "Te 0.00 6.09 1.82", "Te 0.00 6.13 -1.79", "Mo 3.54 4.05 0.02", "Mo -3.52 -2.03 -0.02", "Te -1.69 -2.96 1.76", "Te -1.75 -3.06 -1.80", "Te -3.40 0.02 1.76", "Te -3.52 0.02 -1.80", "Mo 0.00 -1.82 -0.10", "Te 1.69 -2.96 1.76", "Te 1.74 -3.06 -1.80"], "landing_from_above": ["Ni 0.00 1.93 0.76", "Mo -1.82 0.77 -0.07", "O 0.00 -0.06 0.92", "Te 0.00 0.02 -2.06", "Mo -3.59 4.09 0.03", "Te -1.88 3.04 1.89", "Te -1.75 3.02 -1.65", "Mo 3.56 -2.03 -0.05", "Mo 1.82 0.77 -0.06", "Te 3.54 -0.06 1.81", "Te 3.61 -0.03 -1.90", "Mo 0.00 4.25 0.13", "Te 1.88 3.03 1.90", "Te 1.75 3.03 -1.65", "Te 0.00 6.23 1.92", "Te 0.01 6.15 -1.79", "Mo 3.59 4.09 0.04", "Mo -3.56 -2.03 -0.04", "Te -1.71 -2.96 1.75", "Te -1.74 -3.04 -1.81", "Te -3.54 -0.05 1.82", "Te -3.61 -0.03 -1.90", "Mo 0.00 -1.84 -0.08", "Te 1.72 -2.97 1.74", "Te 1.74 -3.04 -1.81"], "landing_from_below": ["Ni 0.00 2.07 -1.00", "Mo -1.75 0.78 -0.15", "O 0.00 -0.05 0.77", "Te 0.00 -0.10 -2.25", "Mo -3.60 4.10 0.01", "Te -1.70 2.95 1.60", "Te -1.98 3.11 -1.94", "Mo 3.55 -2.03 0.01", "Mo 1.76 0.79 -0.15", "Te 3.45 -0.01 1.83", "Te 3.63 -0.06 -1.86", "Mo 0.00 4.26 -0.13", "Te 1.70 2.95 1.60", "Te 1.98 3.11 -1.94", "Te 0.00 6.12 1.84", "Te 0.00 6.27 -1.88", "Mo 3.60 4.10 0.01", "Mo -3.55 -2.03 0.01", "Te -1.69 -2.95 1.77", "Te -1.76 -3.07 -1.78", "Te -3.44 -0.02 1.83", "Te -3.63 -0.05 -1.86", "Mo 0.00 -1.84 -0.11", "Te 1.68 -2.95 1.77", "Te 1.76 -3.08 -1.77"], "top_of_the_path": ["Ni 0.00 2.08 -0.04", "Mo -1.87 0.71 -0.09", "O 0.01 -0.08 0.86", "Te 0.01 0.01 -2.09", "Mo -3.60 4.09 0.02", "Te -1.75 2.95 1.70", "Te -1.79 3.03 -1.73", "Mo 3.59 -2.04 -0.02", "Mo 1.87 0.72 -0.09", "Te 3.53 -0.07 1.85", "Te 3.65 -0.07 -1.90", "Mo 0.00 4.40 0.00", "Te 1.75 2.96 1.70", "Te 1.80 3.04 -1.73", "Te 0.01 6.24 1.91", "Te 0.01 6.27 -1.88", "Mo 3.60 4.09 0.03", "Mo -3.59 -2.03 -0.02", "Te -1.70 -2.94 1.75", "Te -1.75 -3.04 -1.79", "Te -3.53 -0.06 1.85", "Te -3.64 -0.06 -1.89", "Mo 0.00 -1.83 -0.09", "Te 1.71 -2.96 1.75", "Te 1.75 -3.05 -1.79"]}, "run_times": ["relaxation with r²SCAN+rVV10 in our DFT code (3 atoms): 9 s on 8 vCPUs (AMD EPYC).", "starting structures, relaxed by the learned potential PET-MAD-S 1.6 (63 atoms): 37 s on 4 vCPUs (AMD EPYC).", "r²SCAN+rVV10 relaxations in our DFT code, with searches for lower electronic states, 18 runs (63 to 64 atoms): 151 to 800 s each on 16 vCPUs (AMD EPYC).", "a search for resting places and paths, by the learned potential PET-MAD-S 1.6 (64 atoms): 831 s on 8 vCPUs (Intel Xeon).", "r²SCAN+rVV10 climbing elastic band in our DFT code, with a search for lower electronic states at its top, 5 runs (64 atoms): 576 to 3,753 s each on 16 vCPUs (AMD EPYC).", "single points in our DFT code, with searches for lower electronic states, by r²SCAN+rVV10, rev-vdW-DF2, RPBE, 5 runs (1 to 64 atoms): 159 to 1,307 s each on 16 vCPUs (AMD EPYC).", "HSE06+rVV10 single point in our DFT code, started from r²SCAN+rVV10's, with searches for lower electronic states, 5 runs (1 to 64 atoms): 26 to 166 s each on one H200.", "single points in our DFT code, with searches for lower electronic states, by r²SCAN+rVV10 (63 atoms): 596 s on 16 vCPUs (AMD EPYC).", "r²SCAN+rVV10 relaxation of the solid metal in our DFT code (1 atoms): 16 s on 8 vCPUs (AMD EPYC)."]}